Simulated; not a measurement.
{"formula": "La2RhSn4", "space_group": "Amm2", "property": "Bader charges", "method": {"name": "r²SCAN, with Bader's analysis of the density", "program": "our DFT code", "known_error": "In our tests on over 100 crystals, our DFT code's and VASP's mean charges of an element differed by 0.01 e in the median, and by about 0.3 e at most, in perchlorates, where our DFT code's match a calculation with all the electrons."}, "notes": ["Sites are numbered by element in the order of the structure's list, and are given only where an element's atoms differ by 0.05 e or more.", "A Bader charge is not an oxidation state: in a salt it's usually smaller, and in an alloy it also counts how the atoms share the space.", "Our own script averages the atoms' charges, and gives any maximum of the density on a bond between two like atoms of a non-metal or metalloid to those atoms.", "Electrons between the atoms, as in an electride, count as an atom's unless the density has a maximum there.", "The values leave out spin–orbit coupling."], "structure": {"cell": {"a": 4.579, "b": 4.625, "c": 17.911}, "sites": [["La", "2a", 0, 0, 0], ["La", "2b", 0.5, 0, 0.2133], ["Rh", "2a", 0, 0, 0.7951], ["Sn", "2a", 0, 0, 0.366], ["Sn", "2a", 0, 0, 0.6513], ["Sn", "2b", 0.5, 0, 0.5475], ["Sn", "2b", 0.5, 0, 0.8655]], "relaxed_in": "r²SCAN", "starting_structure": "a calculated one, made by putting other elements into a structure from the Materials Project or the Crystallography Open Database and relaxing it with the learned potential PET-OMat"}, "values": {"mean_charges_e": {"La": 1.46, "Rh": -1.11, "Sn": -0.45}, "charges_of_unlike_sites_e": {"La1": 1.38, "La2": 1.53, "Sn1": -0.19, "Sn2": -0.7, "Sn3": -0.74, "Sn4": -0.16}, "mean_basin_volumes_Å3": {"La": 24.2, "Rh": 22.7, "Sn": 29.6}}, "ground_state": {"method": "r²SCAN", "program": "our DFT code", "energy_above_hull_meV_per_atom": 29, "magnetic_order": "none"}, "notes_on_the_results": {"notes": ["The remaining notes are on the crystal's structure and ground state.", "The crystal lies 29 meV per atom above another structure of this formula, one built by analogy in space group Pnma."]}, "run_times": {"this_property": ["Our DFT code, r²SCAN single point with Bader charges (7 atoms, 448 k-points): 50 s on 4 vCPUs (AMD EPYC)."]}}